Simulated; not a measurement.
{"formula": "Rh2O3", "space_group": "R-3c", "property": "relaxed structure and ground state", "method": {"name": "r²SCANh", "program": "dft", "in_general": "The crystal is relaxed with density functional theory in a plane-wave PAW code, using r²SCANh, a hybrid of r²SCAN with a tenth of exact exchange, with spin. DFT starts from a learned potential's guess (PET-MAD or PET-OMat) where that lies near the starting structure, and from the starting structure too where the guess goes far. A few collinear magnetic orders are tried wherever a moment survives, and the relaxation keeps the starting symmetry unless such an order lowers it. All this is at 0 K, for perfectly ordered crystals, without zero-point energy, spin–orbit coupling, a Hubbard U or long-range dispersion forces. Here r²SCAN relaxes each crystal first and searches its magnetic orders. r²SCANh then relaxes it again on a coarser k-mesh, and its energy is corrected to the usual mesh by the change that r²SCAN shows between the two. That leaves an error of about 2 meV per atom in an insulator, and up to 20 in a metal. Where both functionals give a crystal no moments and a gap of over 0.15 eV, and r²SCAN shows that the coarser mesh displaces its structure, that is corrected in the same way."}, "values": {"volume_Å3_per_atom": 10.46, "density_g_per_cm3": 8.06, "formation_energy_eV_per_atom": -0.954, "band_gap_eV": 2.01, "least_direct_gap_eV": 2.2, "magnetic_order": "none"}, "structure": {"cell": {"a": 5.117, "c": 13.838}, "sites": [["Rh", "12c", 0, 0, 0.1515], ["O", "18e", 0.3, 0, 0.25]], "relaxed_in": "r²SCANh", "starting_structure": "a calculated one from the Materials Project", "before_relaxation": {"space_group": "R-3c", "cell": {"a": 5.143, "c": 13.887}, "sites": [["Rh", "12c", 0, 0, 0.1508], ["O", "18e", 0.2999, 0, 0.25]]}}, "notes_on_the_results": {"notes": ["Relaxed Rh₂O₃: space group R-3c, 10 atoms in the primitive cell, 10.46 Å³ per atom, 8.06 g/cm³", "Neighbours: Rh has 6 O (3 at 2.03 and 3 at 2.05 Å) [RhO₆ octahedron, angles 81 to 100°]. O has 4 Rh (2 at 2.03 and 2 at 2.05 Å). The shortest Rh–Rh distance is 2.73 Å.", "Formation energy: −0.954 eV per atom, from fcc Rh (space group Fm-3m) and O₂ molecules.", "Magnetism: no moments. No lower state with moments came from a search in r²SCAN, or from a start with high spins in r²SCANh.", "r²SCAN had relaxed the crystal to 10.58 Å³ per atom.", "Band gap (r²SCANh): 2.01 eV, indirect, from Γ to a point near k = (0, 0.43, 0.75). The least direct gap is 2.20 eV, at a point near k = (0, 0.18, 0.18). On this structure r²SCAN's gap is 1.00 eV, from Γ to the zone-boundary point k = (0, 0.5, 1), and its least direct gap is 1.21 eV. Here k is in the reciprocal axes of the conventional cell."]}, "run_times": {"this_calculation": ["r²SCAN single point, 5 runs (10 atoms): from 5 s (108 k-points) to 13 s (108 k-points, spin-polarised) on 4 vCPUs (Intel Xeon), summing to 44 s.", "r²SCAN relaxation (10 atoms, 6×6×6 k-mesh, 4 steps): 14 s on 4 vCPUs (AMD EPYC).", "r²SCANh single point, 5 runs (10 atoms): from 12 s (108 k-points) to 82 s (108 k-points, spin-polarised) on 16 vCPUs, summing to 3.6 min.", "PBEsol+U single point (10 atoms, 3×3×3 k-mesh, spin-polarised): 4 s on 4 vCPUs (Intel Xeon).", "r²SCANh relaxation (10 atoms, 108 k-points, 5 steps): 52 s on 16 vCPUs (AMD EPYC).", "r²SCAN single point with band energies, 2 runs (10 atoms, 6×6×6 k-mesh): 9 s (bands at 30 k-points) and 18 s (bands at 162 k-points) on 4 vCPUs (Intel Xeon).", "r²SCANh single point with band energies (10 atoms, 196 k-points, bands at 2 k-points): 48 s on 16 vCPUs (Intel Xeon).", "Together these used 91 vCPU-minutes."]}}